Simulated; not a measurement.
{"formula": "Zr4CoAg", "space_group": "P4/mcc", "property": "plasma frequency and Fermi velocity", "method": {"name": "r²SCAN", "program": "The DFT code and BoltzTraP2 26.3.1", "known_error": "In our tests on 28 metals, its plasma frequencies missed the measured ones by 13% in the median and were mostly too high, most of all in the magnets Fe and FeSn, at 1.7 and 2.6 times the measured."}, "notes": ["BoltzTraP2 interpolated the bands from 576 irreducible k-points. The sums over the Fermi surface are at 300 K, without spin–orbit coupling. The plasma frequency is Drude's, unscreened. All electrons are taken to have one mean free path λ, which isn't calculated. Correlations that make electrons heavier are left out.", "The remaining notes are on the crystal's structure and ground state.", "r²SCAN puts the magnetic metals Cr, Fe and Co too low in energy beside many of their compounds, so one that has been made can seem unstable, most of all where that element is among its competing phases."], "values": {"plasma_frequency_eV": 2.03, "rms_fermi_velocity_1e5_m_per_s": 1.87, "resistivity_times_mean_free_path_1e-16_ohm_m2": 24.5, "lowest_plasma_frequency_eV": 2.0, "highest_plasma_frequency_eV": 2.08, "resistivity_times_mean_free_path_along_best_axis_1e-16_ohm_m2": 23.6, "resistivity_times_mean_free_path_along_worst_axis_1e-16_ohm_m2": 24.9}, "structure": {"cell": {"a": 6.613, "c": 5.454}, "sites": [["Zr", "8m", 0.1442, 0.3193, 0], ["Co", "2a", 0, 0, 0.25], ["Ag", "2c", 0.5, 0.5, 0.25]], "relaxed_in": "r²SCAN", "starting_structure": "a calculated one from the Alexandria database"}, "ground_state": {"method": "r²SCAN", "program": "dft", "energy_above_hull_meV_per_atom": 65, "magnetic_order": "none"}, "notes_on_the_results": {"notes": ["The plasma frequency is 2.00 eV in the ab plane and 2.08 along c, with a root mean square of 2.03. On their own k-mesh, these sums have 0.90 states per eV and atom at the Fermi level.", "The resistivity times λ is 24.9 × 10⁻¹⁶ Ω m² in the ab plane and 23.6 along c, with a harmonic mean of 24.5."]}, "run_times": {"this_property": ["r²SCAN single point with band energies (12 atoms, 180 k-points, bands at 42 k-points): 36 s on 4 vCPUs (AMD EPYC).", "r²SCAN single point with band energies, 6 runs (12 atoms, 180 k-points): from 22 s (bands at 231 k-points) to 49 s (bands at 320 k-points) on 16 vCPUs (Intel Xeon), summing to 3.3 min.", "BoltzTraP2, band interpolation and Boltzmann transport, 4 runs (12 atoms, 12 bands): from 3 s (42 irreducible k-points) to 7 s (576 irreducible k-points) on 4 vCPUs (Intel Xeon), summing to 17 s.", "Together these used 57 vCPU-minutes."]}}